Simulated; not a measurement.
{"step": "Ni(Me-amd)* + H* → Ni* + HMe-amd*", "abbreviations": {"HMe-amd": "N,N'-dimethylacetamidine, C4H10N2", "Me-amd": "N,N'-dimethylacetamidinate, C4H9N2"}, "face": "Ni(111)", "about": "Part of a network of reactions for the thermal atomic layer deposition of Ni on itself. The slab was cut from the crystal at rev-vdW-DF2's lattice (a = 3.497 Å), and is 6.1 Å thick, with its lowest 50% of atoms held. It's a magnet in rev-vdW-DF2, with up to 0.7 μB on an atom, and the learned potentials that proposed its structures take no spin. In rev-vdW-DF2's tests of this slab with Cl, CO and an adatom, a finer k-mesh than the energies' moved an energy of adsorption by up to 0.01 eV (0.8%), a wider cell (where the site was the same) by 0.007 eV (0.4%), and more held layers by 0.01 eV (0.6%), where the percentages are of those energies' mean size. r²SCAN+rVV10 makes the clean slab a stronger magnet than rev-vdW-DF2 does (0.81 μB an atom against 0.65), and can stand apart on it: counted from CH₄ and H₂, it puts a C atom 0.48 eV higher, against at most 0.13 on the pure metals without spin.", "method": "Plane-wave PAW DFT in our DFT code. rev-vdW-DF2 made the structures and vibrations, from starts that learned potentials proposed, and r²SCAN+rVV10, optB88-vdW and RPBE are single points on those structures. optB88-vdW is close kin to rev-vdW-DF2, so their agreement shows little, and RPBE has no dispersion, so it binds large fragments too weakly. A star marks what is adsorbed. Each fragment is alone in its cell on a clean face, where a film that grows is crowded and rough. Energies are electronic, with no zero-point energy unless they say so. The slab is Ni64, with its lowest 32 atoms held, in a cell of 0.85 nm² by 25 Å, with a dipole correction. Its k-mesh is 2×2 shifted for structures and 3×3 shifted for energies, which are extrapolated from a Gaussian smearing of 0.2 eV. Each energy had a search for lower electronic states. rev-vdW-DF2's also tested for a magnet, and the other methods have spin only where it found one. Wavenumbers are with the slab held still, so by the reduced mass the stretch of a bond to one of its atoms is too low, by up to about half where that atom is much the lighter. Reactants and products are each at their lowest found, and apart, from runs that aren't among those timed here. Atoms count as bonded within 1.22 times the sum of their covalent radii plus 0.1 Å, and hollows of different stacking aren't told apart.", "search": "The learned potential PET-MAD began 32 scans, and refined the lowest, which it also tried at 24 other places. Another learned potential climbed from 32 copies of the lowest tops. DFT tried 3 of the lowest paths, and a lower one may exist. Moves between sites and conformers are taken to be faster than the step. One calculator jumped between all these structures, which is the likely cause of any warning on its trajectory's energy.", "known_errors": ["Against 15 barriers of small molecules on Ru, Rh, Ir and NiAl, derived from measurements (three are those of functionals that match molecular beams, one of them RPBE), the mean absolute error was 0.41 eV (46% of the mean size) in rev-vdW-DF2, 0.50 (55%) in r²SCAN+rVV10, 0.35 (39%) in optB88-vdW and 0.16 (18%) in RPBE. On average rev-vdW-DF2 put the 7 from the gas 0.56 eV (77%) too low, the 5 splittings on the surface 0.29 eV (31%) too low and the 3 recombinations 0.28 eV (22%) too high. In rev-vdW-DF2, 29 differences between them of over 0.2 eV (0.87 on average) were 58% off, and 86% had the right sign. So rev-vdW-DF2 missed our pass mark (0.2 eV and 25%, with differences under 50% off and 85% right in sign). RPBE met it. Trends between faces are barely tested. No measured case had a halogen, a precursor or a large ligand, or was on Mo or a silicide.", "In all 26 whole reactions that were checked against tabulated enthalpies (of metal halides, carbonyls and RuO₄), all four methods put the way from the gaseous precursor to the film too far uphill, by a mean 1.6 to 1.9 eV a molecule (47% to 57% of the mean size). Their spread doesn't show this error, and how it's shared among the steps is unknown.", "A random 162 steps were searched again on PET-MAD alone, about three times as hard and from another seed. In rev-vdW-DF2 its top was over 0.1 eV lower (about 14% of a typical barrier) in 24, and that much higher in 11. Only 10 of the lower ones were converged saddles that lead to the products, and those were at most 0.5 eV lower.", "As a test of the program alone, VASP made r²SCAN+rVV10 single points on the same structures for 1099 steps of smaller fragments without spin. Its barriers differed from our DFT code's by a mean 0.004 eV (0.6% of their mean size), and by at most 0.03."], "outcome": "The top is a saddle that was converged on DFT's forces, with a negative curvature along its mode. DFT relaxations from its two sides gave the structures before and after it. Those could stop at 0.05 eV/Å, so either may be a shelf and no true minimum.", "top_above_the_reactants_eV": {"rev-vdW-DF2": 1.21, "r²SCAN+rVV10": 1.38, "optB88-vdW": 1.22, "RPBE": 1.15, "range": "0.23 eV, 19% of their mean size (0.17 eV without RPBE)"}, "reaction_energy_eV": {"rev-vdW-DF2": 0.47, "r²SCAN+rVV10": 0.63, "optB88-vdW": 0.5, "RPBE": 0.65, "range": "0.18 eV, 32% of their mean size (0.16 eV without RPBE)", "signs": "agree"}, "rates": {"about": "By transition-state theory, at kT/h over the highest in free energy of the top and the two sides, with no tunnelling, diffusion or count of equivalent paths. Where two fragments meet, a constant is per site, and is to be multiplied by both coverages. The adsorbate's atoms vibrate harmonically on a rigid slab, with imaginary modes and those under 50 cm⁻¹ raised to that, which understates the entropy of what is loosely bound.", "°C": [200, 300, 400], "forward": {"rev-vdW-DF2_zero_point_change_to_the_top_eV": -0.08, "rev-vdW-DF2_prefactor_over_the_top_at_300_°C_per_s": "3.6e+13", "log10_rate_constant_per_s": {"rev-vdW-DF2": [1.4, 3.6, 5.2], "r²SCAN+rVV10": [-0.4, 2.1, 3.9], "optB88-vdW": [1.3, 3.5, 5.0], "RPBE": [2.0, 4.1, 5.6], "range": [2.4, 2.0, 1.7], "range_without_RPBE": [1.8, 1.5, 1.3]}}, "backward": {"rev-vdW-DF2_zero_point_change_to_the_top_eV": -0.2, "rev-vdW-DF2_prefactor_over_the_top_at_300_°C_per_s": "1.5e+14", "log10_rate_constant_per_s": {"rev-vdW-DF2": [8.4, 9.5, 10.3], "r²SCAN+rVV10": [8.3, 9.4, 10.2], "optB88-vdW": [8.6, 9.6, 10.4], "RPBE": [10.9, 11.6, 12.0], "range": [2.6, 2.2, 1.8], "range_without_RPBE": [0.3, 0.2, 0.2]}}}, "in_rev-vdW-DF2": {"apart": {"Ni(Me-amd)*": "Ni to 4 Ni; N to 1 Ni (×2)", "H*": "H to 3 Ni", "Ni*": "Ni to 3 Ni", "HMe-amd*": "N to 2 Ni; C to 1 Ni; N to 1 Ni"}, "along_the_path": {"before": {"eV_against_the_top_on_the_structures_mesh": -0.95, "parting_Ni1–N12_Å": 1.95, "forming_N6–H17_Å": 2.39, "bonded": "Ni to 3 Ni; N to 1 Ni (×2); H to 3 Ni"}, "top": {"eV_against_the_top_on_the_structures_mesh": 0.0, "parting_Ni1–N12_Å": 3.16, "forming_N6–H17_Å": 1.4, "bonded": "Ni to 3 Ni; N to 1 Ni (×2); H to 1 Ni"}, "after": {"eV_against_the_top_on_the_structures_mesh": -0.3, "parting_Ni1–N12_Å": 3.12, "forming_N6–H17_Å": 1.05, "bonded": "Ni to 3 Ni; N to 1 Ni"}}, "at_the_top": {"bonds_to_the_slab_Å": {"Ni1–Ni(s)": [2.25, 2.3, 2.31], "N6–Ni(s)": [2.03], "N12–Ni(s)": [1.94], "H17–Ni(s)": [1.75]}, "own_bonds_Å": {"C2–N6": 1.46, "N6–C7": 1.36, "C7–C8": 1.51, "C7–N12": 1.32, "N12–C13": 1.47}, "bader_charge_e": -0.24, "bader_charges_e": {"Ni1": 0.02, "C2": 0.32, "N6": -1.05, "C7": 1.01, "C8": 0.01, "N12": -1.1, "C13": 0.32}, "work_function_eV": {"clean": 5.33, "with_it": 3.5}, "d_band_centre_of_the_bonded_atoms_when_clean_eV": -1.46, "moment_of_the_cell_μB": {"clean": 41.45, "with_it": 41.68}, "largest_move_of_a_slab_atom_Å": 0.19, "wavenumbers_cm-1": "1137i 58 71 92 95 101 114 118 165 192 216 221 231 236 308 351 421 512 545 592 768 804 940 996 1022 1030 1069 1093 1098 1124 1151 1338 1355 1373 1399 1406 1419 1422 1425 1438 1455 1516 2876 2882 2928 2942 2944 2964 2977 3019 3065", "structure_Å": "Ni1 0.00 0.00 1.76; C2 0.93 -4.80 2.88; H3 0.83 -5.67 2.21; H4 1.53 -5.12 3.75; H5 -0.08 -4.51 3.21; N6 1.57 -3.72 2.13; C7 2.08 -2.65 2.80; C8 1.97 -2.62 4.30; H9 0.99 -3.00 4.63; H10 2.09 -1.61 4.70; H11 2.73 -3.26 4.76; N12 2.66 -1.67 2.12; C13 3.35 -0.62 2.88; H14 4.01 -1.04 3.66; H15 2.63 0.09 3.34; H16 3.97 -0.04 2.18; H17 2.50 -4.25 1.23; Ni(s) 0.05 -1.52 0.02; Ni(s) -1.21 0.65 -0.02; Ni(s) 1.35 0.65 0.01; Ni(s) 1.28 -3.65 0.13; Ni(s) 2.59 -1.52 0.19"}}, "run_times": ["a search for a fragment's poses with the learned potential PET-MAD (80 atoms): 1,035 s on 16 vCPUs (AMD EPYC).", "a search for a step's saddles with the learned potential PET-MAD (81 atoms): 2,332 s on 16 vCPUs (AMD EPYC).", "rev-vdW-DF2 search for a saddle and its ends in our DFT code, with the learned potential PET-MAD choosing the steps (81 atoms): 1,323 s on 16 vCPUs (AMD EPYC).", "rev-vdW-DF2 relaxation of a slab in our DFT code (64 atoms): 78 s on 16 vCPUs (AMD EPYC).", "rev-vdW-DF2 single point on a slab in our DFT code, with a search for lower electronic states, 3 runs (64 to 81 atoms): 123 to 965 s each on 16 vCPUs (AMD EPYC, Intel Xeon).", "r²SCAN+rVV10 single point on a slab in our DFT code, with a search for lower electronic states, 2 runs (64 to 81 atoms): 859 to 1,225 s each on 16 vCPUs (AMD EPYC, Intel Xeon).", "optB88-vdW single point on a slab in our DFT code, with a search for lower electronic states, 2 runs (64 to 81 atoms): 238 to 463 s each on 16 vCPUs (AMD EPYC, Intel Xeon).", "RPBE single point on a slab in our DFT code, with a search for lower electronic states, 2 runs (64 to 81 atoms): 187 to 204 s each on 16 vCPUs (AMD EPYC, Intel Xeon).", "searches for saddles and their ends with a learned potential, and not DFT (81 atoms): 23 s on one shared H100.", "rev-vdW-DF2 force constants of an adsorbate by finite differences in our DFT code, 3 runs (81 atoms): 800 to 1,098 s each on 16 vCPUs (AMD EPYC, Intel Xeon)."]}